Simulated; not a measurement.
{"film": "amorphous Ta₂O₅", "guest": "Ga", "charge": "+3", "method": "Plane-wave PAW DFT in our DFT code, at Γ, in fixed periodic cells with one added atom of the guest. Many starts were proposed by a learned potential, and r²SCAN found every structure here, with a cutoff of 330 eV, coarse grids and a held total spin. Energies are single points at those structures, with a free spin and the program's search for lower electronic states, in r²SCAN, r²SCAN+rVV10 and PBEsol at 570 eV, and in HSE06 and DD-PBE0 at 510 eV. (The cutoffs are smooth, and the program's warnings quote their upper ends, 10% higher.) Another method may prefer another site, spin or path than r²SCAN's. DD-PBE0 is PBE0 with 1/ε∞ of exact exchange, here 0.23. A full shell with a wide gap was tested for a magnetic state only in r²SCAN. There is no spin–orbit coupling, and no thermal or zero-point term. A cell's highest filled and lowest empty Kohn–Sham levels are given where they lie at the guest, shifted for its images, which can put them outside the gap.", "cells": "The film is modelled by 6 periodic cells, with no surface, which were chosen from 8 for a low energy and a wide gap. First the learned potential PET-MAD-S 1.6 quenched them from the melt at a median rate of about 70 K/ps, with springs to keep hot anions from pairing. r²SCAN, in an earlier build of our DFT code, then aged each by keeping whichever of over 100 local disturbances lowered it, and r²SCAN+rVV10 relaxed it to zero stress. This record uses 3 of them.", "check_against_measurements": "This film and charge haven't been checked. In the method's main check, which it missed, singly charged ions' barriers in SiO₂ and As₂Se₃ were about a quarter too low. Six looser comparisons were from 56% too low to 31% too high, and four disputed or doubtful measurements were missed by factors of 2 to 9.", "known_errors": "Cells' barriers scatter by a median 21% of their mean. A missed chain leaves a barrier too high, and a missed site too low. Searched twice as hard from another seed, 11 barriers under 2.8 eV moved by a mean of 7% (37% at worst). Higher ones are usually too high: 11 moved by a mean of 12% (39% at worst), mostly downwards. The RPA, at r²SCAN's structures, differed from 113 full shells' barriers by a mean of 4%, and VASP's r²SCAN from 14 barriers by 1%. In cells four times as large, 9 barriers at charge +1 moved by a mean of 1.4%, and 3 other saddles weren't found again. Real films have rarer and deeper traps, and other defects, than a few small cells do.", "film_alone": {"atoms_in_a_cell": {"O": 75, "Ta": 30}, "density_g_per_cm3": 7.82, "r²SCAN_permittivity_at_Γ_as_a_median_of_three_cells": {"static": 22.33, "optical": 4.35}, "gap_at_Γ_eV": {"r²SCAN": 3.74, "r²SCAN+rVV10": 3.73, "PBEsol": 3.27, "HSE06": 4.81, "DD-PBE0": 5.39}}, "definitions": "A cell's barrier is the highest top on the lowest chain of hops found that takes the guest from its lowest site to a site at least 10 Å away, and counts from the lowest site. The search, in r²SCAN, pulled the guest from the low sites in many directions, ran elastic bands between some of them, converged the saddles that mattered, and relaxed to both sides of each. The other methods were run only at the first site and r²SCAN's one or two highest tops, so they can miss their own highest. It's that atom's own barrier, with no field and no other defect. The charge is the whole cell's, and the barrier has no correction for its images. The film's strain energy is that of its atoms as they stand, with the guest taken away, over the untouched film. Its lasting change compares the last site with the first, each emptied and relaxed. Two of the film's atoms count as bonded up to 0.33 Å over their covalent radii's sum, unless both are Si, Ge, B or P and they share two or more N, O or C neighbours. A bond is listed as broken or made only if their distance also changes by over 0.5 Å, and a metal's contacts with metals, Si or Ge aren't listed.", "this_charge's_mean_energy_over_the_stablest_at_mid-gap_eV": {"r²SCAN": 0.0, "HSE06": 0.0}, "mean_barrier_eV": {"r²SCAN": 2.21, "r²SCAN+rVV10": 2.19, "PBEsol": 2.15, "HSE06": 2.35, "DD-PBE0": 2.32}, "methods_spread_percent_of_r²SCAN's": 9, "methods_agree_on_the_cells'_order": true, "rates": {"about": "log₁₀ of the rate a second of such a move, from each method's mean barrier, with an assumed prefactor of 10¹³ a second, no field, and the film and the charge unchanged. An error of 0.2 eV is 1.5 powers of ten at 400 °C.", "100 °C": {"r²SCAN": -16.8, "r²SCAN+rVV10": -16.6, "PBEsol": -16.0, "HSE06": -18.7, "DD-PBE0": -18.3, "r²SCAN's_slowest_and_fastest_cells": [-20.2, -12.8]}, "400 °C": {"r²SCAN": -3.5, "r²SCAN+rVV10": -3.4, "PBEsol": -3.1, "HSE06": -4.6, "DD-PBE0": -4.4, "r²SCAN's_slowest_and_fastest_cells": [-5.4, -1.3]}}, "by_cell": {"cell 1": {"search": "372 pulls and 17 bands met 120 sites and 25 converged saddles, in 10,907 force calls, of which the last 4,147 gained little or nothing.", "barrier_eV": {"r²SCAN": 2.27, "r²SCAN+rVV10": 2.24, "PBEsol": 2.25, "HSE06": 2.52, "DD-PBE0": 2.46}, "r²SCAN": {"lowest_site": {"film's_bonds_changed": {"made": {"Ta–O": 1}}, "neighbours_Å": "O 1.82, O 1.84, O 1.84, O 1.87", "guest's_Bader_charge_e": 2.0, "cell's_moment_μB": 0, "film's_strain_energy_eV": 4.16, "atoms_within_3.6_Å_of_the_guest_xyz": "O -0.26 -1.77 -0.32; O 1.70 0.46 0.51; O -1.27 0.92 0.95; O -0.43 1.12 -1.43; O 0.52 -0.06 2.85; O 2.03 0.32 -2.21; Ta -1.64 2.54 -0.37; O 0.25 3.12 0.12; Ta -1.27 0.42 2.87; O -0.50 -0.97 -3.03; Ta -1.23 -2.27 -2.00; Ta 3.16 0.58 -0.82; Ta 0.32 0.93 -3.23; O -2.40 -1.01 2.26; Ta 2.45 0.35 2.49"}, "highest_top": {"distance_from_the_lowest_site_Å": 9.4, "film's_bonds_changed_since_then": {"broken": {"Ta–O": 2}, "made": {"Ta–O": 1}}, "neighbours_Å": "O 1.90, O 1.92, O 1.92, O 2.26", "guest's_Bader_charge_e": 1.97, "cell's_moment_μB": 0, "film's_strain_energy_eV": 5.56, "atoms_within_3.6_Å_of_the_guest_xyz": "O -0.91 0.56 1.57; O 1.57 -0.39 -1.02; O -0.73 1.46 -1.03; O 0.51 -1.49 1.62; O -1.09 -2.24 -0.61; O 2.59 0.81 1.12; Ta -1.10 -1.17 2.72; O -2.32 -0.33 -2.28; O -3.18 0.99 0.33; O 0.07 -1.56 -3.05; Ta 1.70 -0.83 -2.88; Ta 0.03 3.35 -0.82; O -0.95 3.25 0.91; Ta -2.94 1.30 -1.49; O 1.81 2.98 -0.68"}, "hops": [{"top_eV": 1.2, "neighbours_at_the_top_Å": "O 1.77, O 1.77, O 1.84", "next_site_eV": 0.51, "neighbours_there_Å": "O 1.84, O 1.85, O 1.87, O 1.90", "guest_moves_Å": 2.0, "film's_largest_move_Å": 0.7}, {"top_eV": 2.14, "neighbours_at_the_top_Å": "O 1.82, O 1.85, O 2.00, O 2.03, O 2.37, O 2.40", "next_site_eV": 1.48, "neighbours_there_Å": "O 1.88, O 1.93, O 1.98, O 2.05, O 2.06", "guest_moves_Å": 7.8, "film's_largest_move_Å": 1.2, "lesser_sites_passed": 8}, {"top_eV": 1.91, "neighbours_at_the_top_Å": "O 1.82, O 1.88, O 1.94, O 2.07, O 2.40", "next_site_eV": 1.38, "neighbours_there_Å": "O 1.79, O 1.83, O 1.86, O 1.92, O 2.46", "guest_moves_Å": 1.7, "film's_largest_move_Å": 1.2, "lesser_sites_passed": 1}, {"top_eV": 2.21, "neighbours_at_the_top_Å": "O 1.79, O 1.80, O 1.94, O 2.14", "next_site_eV": 1.48, "neighbours_there_Å": "O 1.82, O 1.90, O 1.95, O 1.99", "guest_moves_Å": 3.0, "film's_largest_move_Å": 1.4, "lesser_sites_passed": 4}, {"top_eV": 2.27, "neighbours_at_the_top_Å": "O 1.90, O 1.92, O 1.92, O 2.26", "next_site_eV": 0.78, "neighbours_there_Å": "O 1.82, O 1.85, O 1.86, O 1.91", "guest_moves_Å": 2.2, "film's_largest_move_Å": 1.4, "lesser_sites_passed": 2}, {"top_eV": 1.53, "neighbours_at_the_top_Å": "O 1.76, O 1.83, O 1.88, O 2.10", "next_site_eV": 0.51, "neighbours_there_Å": "O 1.84, O 1.85, O 1.87, O 1.90", "guest_moves_Å": 2.3, "film's_largest_move_Å": 0.5, "lesser_sites_passed": 2}], "film's_bonds_changed_at_the_end": {"broken": {"Ta–O": 1}}, "lasting_change_in_the_film_eV": 0.0}}, "cell 2": {"search": "335 pulls and 19 bands met 119 sites and 28 converged saddles, in 10,563 force calls, of which the last 3,916 gained little or nothing.", "barrier_eV": {"r²SCAN": 1.91, "r²SCAN+rVV10": 1.9, "PBEsol": 1.72, "HSE06": 1.96, "DD-PBE0": 1.94}, "r²SCAN": {"lowest_site": {"film's_bonds_changed": {"broken": {"Ta–O": 7}, "made": {"Ta–O": 7}}, "neighbours_Å": "O 1.83, O 1.85, O 1.90, O 2.02, O 2.13", "guest's_Bader_charge_e": 2.05, "cell's_moment_μB": 0, "film's_strain_energy_eV": 5.86, "atoms_within_3.6_Å_of_the_guest_xyz": "O 0.57 -0.79 -1.55; O 1.08 -0.13 1.50; O -1.55 0.72 -0.81; O -1.33 -1.09 1.06; O 0.62 1.96 -0.54; O -0.99 1.43 1.88; Ta -1.20 2.73 -1.11; O 0.60 -3.10 0.54; O 3.13 0.72 0.20; Ta -2.34 0.06 2.44; Ta -1.43 -3.01 0.84; Ta 0.46 1.46 3.09; O -2.83 -1.82 -0.81; O 1.86 2.29 1.81; Ta 0.35 -0.87 -3.40; Ta 2.45 2.54 -0.16"}, "highest_top": {"distance_from_the_lowest_site_Å": 10.1, "film's_bonds_changed_since_then": {"broken": {"Ta–O": 7}, "made": {"Ta–O": 8}}, "neighbours_Å": "O 1.76, O 1.76, O 1.80", "guest's_Bader_charge_e": 1.91, "cell's_moment_μB": 0, "film's_strain_energy_eV": 4.36, "atoms_within_3.6_Å_of_the_guest_xyz": "O -1.03 1.19 -0.79; O 1.62 0.01 0.69; O -0.10 -1.76 0.37; O -0.14 -0.46 2.75; O 1.38 1.81 -1.66; O -2.46 -0.12 1.56; Ta -2.84 0.85 -0.05; Ta 1.14 -1.81 2.09; Ta 2.74 1.26 -0.33; O -2.72 -1.05 -0.94; O -0.74 -2.02 -2.38; Ta -1.24 -2.87 -0.82; O 2.09 2.59 0.99; O 3.22 -0.07 -1.60; Ta -0.37 3.22 -1.56; O -0.18 3.58 0.32"}, "hops": [{"top_eV": 1.72, "neighbours_at_the_top_Å": "O 1.92, O 1.93, O 2.00, O 2.01, O 2.03", "next_site_eV": 0.27, "neighbours_there_Å": "O 1.91, O 1.91, O 1.93, O 1.97, O 2.01", "guest_moves_Å": 0.6, "film's_largest_move_Å": 1.9, "lesser_sites_passed": 1}, {"top_eV": 0.92, "neighbours_at_the_top_Å": "O 1.91, O 1.98, O 1.98, O 2.00, O 2.02", "next_site_eV": 0.06, "neighbours_there_Å": "O 1.84, O 1.86, O 1.89, O 2.00, O 2.45", "guest_moves_Å": 0.4, "film's_largest_move_Å": 1.7}, {"top_eV": 1.79, "neighbours_at_the_top_Å": "O 1.75, O 1.78, O 1.90, O 2.39", "next_site_eV": 0.77, "neighbours_there_Å": "O 1.81, O 1.83, O 1.87, O 1.88", "guest_moves_Å": 3.5, "film's_largest_move_Å": 1.4, "lesser_sites_passed": 4}, {"top_eV": 1.58, "neighbours_at_the_top_Å": "O 1.75, O 1.78, O 1.85", "next_site_eV": 0.34, "neighbours_there_Å": "O 1.85, O 1.87, O 1.87, O 1.99", "guest_moves_Å": 3.1, "film's_largest_move_Å": 0.9, "lesser_sites_passed": 3}, {"top_eV": 1.44, "neighbours_at_the_top_Å": "O 1.81, O 1.88, O 1.90, O 2.33, O 2.34", "next_site_eV": 0.44, "neighbours_there_Å": "O 1.91, O 1.92, O 1.94, O 1.95, O 1.98", "guest_moves_Å": 3.7, "film's_largest_move_Å": 0.9, "lesser_sites_passed": 3}, {"top_eV": 1.91, "neighbours_at_the_top_Å": "O 1.76, O 1.76, O 1.80", "next_site_eV": 1.2, "neighbours_there_Å": "O 1.85, O 1.88, O 1.92, O 1.98, O 2.25", "guest_moves_Å": 2.6, "film's_largest_move_Å": 0.7, "lesser_sites_passed": 1}], "film's_bonds_changed_at_the_end": {"broken": {"Ta–O": 8}, "made": {"Ta–O": 7}}, "lasting_change_in_the_film_eV": -0.97}}, "cell 3": {"search": "5 paths that a learned potential proposed, 206 pulls and 7 bands met 110 sites and 25 converged saddles, in 8,415 force calls, of which the last 3,889 gained little or nothing.", "barrier_eV": {"r²SCAN": 2.46, "r²SCAN+rVV10": 2.45, "PBEsol": 2.47, "HSE06": 2.57, "DD-PBE0": 2.55}, "r²SCAN": {"lowest_site": {"film's_bonds_changed": {"broken": {"Ta–O": 5}, "made": {"Ta–O": 7}}, "neighbours_Å": "O 1.80, O 1.86, O 1.87, O 1.91", "guest's_Bader_charge_e": 2.0, "cell's_moment_μB": 0, "film's_strain_energy_eV": 5.09, "atoms_within_3.6_Å_of_the_guest_xyz": "O -1.49 0.60 -0.83; O -0.23 -0.35 1.81; O 1.60 0.97 -0.07; O -0.02 -1.58 -1.08; O -1.59 2.15 1.12; O 2.03 -1.96 0.69; O 2.46 -0.78 -1.75; Ta 1.45 -1.49 2.42; Ta 1.83 -2.52 -1.23; O 2.31 0.29 2.53; Ta 2.33 1.95 1.68; Ta -2.94 1.94 -0.15; O 0.75 2.81 1.99; Ta -1.98 0.81 -2.81"}, "highest_top": {"distance_from_the_lowest_site_Å": 6.4, "film's_bonds_changed_since_then": {"broken": {"Ta–O": 7}, "made": {"Ta–O": 4}}, "neighbours_Å": "O 1.78, O 1.82, O 1.96, O 2.25", "guest's_Bader_charge_e": 1.96, "cell's_moment_μB": 0, "film's_strain_energy_eV": 5.51, "atoms_within_3.6_Å_of_the_guest_xyz": "O 0.90 -1.04 -1.14; O 0.53 1.36 1.09; O -1.56 0.70 -0.96; O 0.90 -1.39 1.52; Ta -1.21 1.75 2.24; O -1.04 0.01 2.97; O -2.74 1.18 1.28; O -0.15 1.33 -3.01; O -1.24 -1.57 -2.67; O -0.16 -3.32 -0.55; Ta 2.72 -0.76 -1.88; Ta 0.72 -3.19 1.09; O 3.50 -0.65 -0.24; Ta -3.55 0.39 -0.34"}, "hops": [{"top_eV": 1.67, "neighbours_at_the_top_Å": "O 1.80, O 1.81, O 1.82", "next_site_eV": 1.04, "neighbours_there_Å": "O 1.84, O 1.87, O 1.87, O 1.92", "guest_moves_Å": 1.8, "film's_largest_move_Å": 1.0, "lesser_sites_passed": 1}, {"top_eV": 2.34, "neighbours_at_the_top_Å": "O 1.79, O 1.86, O 1.89, O 2.08, O 2.15", "next_site_eV": 0.07, "neighbours_there_Å": "O 1.85, O 1.85, O 1.93, O 2.04, O 2.14", "guest_moves_Å": 4.4, "film's_largest_move_Å": 1.2, "lesser_sites_passed": 2}, {"top_eV": 1.99, "neighbours_at_the_top_Å": "O 1.87, O 1.89, O 1.90, O 1.93, O 2.31", "next_site_eV": 1.55, "neighbours_there_Å": "O 1.79, O 1.80, O 1.87, O 1.90", "guest_moves_Å": 4.5, "film's_largest_move_Å": 0.8, "lesser_sites_passed": 4}, {"top_eV": 2.46, "neighbours_at_the_top_Å": "O 1.78, O 1.82, O 1.96, O 2.25", "next_site_eV": 0.75, "neighbours_there_Å": "O 1.81, O 1.81, O 1.87, O 1.89", "guest_moves_Å": 3.1, "film's_largest_move_Å": 0.7, "lesser_sites_passed": 2}, {"top_eV": 2.29, "neighbours_at_the_top_Å": "O 1.87, O 1.90, O 1.95, O 2.10", "next_site_eV": 0.78, "neighbours_there_Å": "O 1.88, O 1.88, O 1.89, O 1.91, O 2.11", "guest_moves_Å": 4.0, "film's_largest_move_Å": 0.5, "lesser_sites_passed": 5}, {"top_eV": 2.04, "neighbours_at_the_top_Å": "O 1.74, O 1.80, O 1.84", "next_site_eV": 1.15, "neighbours_there_Å": "O 1.83, O 1.83, O 1.88, O 1.95", "guest_moves_Å": 3.4, "film's_largest_move_Å": 1.0, "lesser_sites_passed": 1}], "film's_bonds_changed_at_the_end": {"broken": {"Ta–O": 9}, "made": {"Ta–O": 6}}, "lasting_change_in_the_film_eV": -0.84}}}, "run_times": ["further relaxations at one charge, in r²SCAN at the searches' cutoff, in our DFT code, 3 runs (106 atoms): 1,568 to 3,265 s each on 8 vCPUs (Intel Xeon).", "a stretch of the search for hops, in r²SCAN at the searches' cutoff, in our DFT code, 9 runs (106 atoms): 4 to 7,728 s each on 16 vCPUs (AMD EPYC, Intel Xeon).", "bands that could complete a lower chain, in r²SCAN at the searches' cutoff, in our DFT code, 2 runs (106 atoms): 30 to 44 s each on one H100.", "single points in r²SCAN, with the search for lower states, in our DFT code, 11 runs (105 to 106 atoms): 102 to 1,931 s each on 8 vCPUs (AMD EPYC, AMD EPYC 9755, Intel Xeon).", "single points in r²SCAN, then r²SCAN+rVV10, then PBEsol, with the search for lower states, in our DFT code, 9 runs (106 atoms): 147 to 244 s each on 8 vCPUs (AMD EPYC, AMD EPYC 9755, Intel Xeon).", "single points in HSE06, then DD-PBE0, with the search for lower states, in our DFT code, 9 runs (106 atoms): 17 to 26 s each on one H100.", "relaxations of the film with the guest taken out, in r²SCAN at the searches' cutoff, in our DFT code, 3 runs (105 atoms): 419 to 2,114 s each on 4 vCPUs (AMD EPYC 9755, Intel Xeon).", "searches for saddles and their ends with a learned potential, and not DFT, 2 runs (106 atoms): 364 to 565 s each on one shared H100.", "saddles from proposed paths, in r²SCAN at the searches' cutoff, in our DFT code (106 atoms): 1,711 s on 8 vCPUs (AMD EPYC)."]}